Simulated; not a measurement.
{"material": "amorphous La₆₀Ta₄₀ oxide", "nominal_atomic_percent": {"La": 20.69, "O": 65.52, "Ta": 13.79}, "how_its_cells_were_made": "The learned potential PET-MAD-S 1.6 cooled 6 melts of about 99 atoms (starting temperature 4200 to 4400 K) at 91 to 97 K/ps, with its pressure corrected to DFT's, to 45% of their starting temperature, and then to 300 K in a few ps. VASP, in r²SCAN+rVV10 without spin, then relaxed each glass's atoms and volume at 0 K. Springs kept the hot anions from pairing. So fast a quench leaves more disorder than a real glass has, and the composition may really crystallise or unmix.", "cell": "Number 1 of 6. One cell's values scatter about the glass's.", "atoms_in_the_cell": {"La": 20, "O": 65, "Ta": 14}, "structure": {"method": "A learned potential's quench, last relaxed in r²SCAN+rVV10 by our DFT code.", "cubic_cell_side_angstrom": 11.616, "positions_angstrom": {"La": [[10.01, 8.67, 1.17], [4.32, 2.06, 11.16], [9.46, 5.85, 10.09], [7.46, 8.06, 7.1], [10.88, 10.02, 4.82], [8.09, 0.15, 7.04], [4.53, 9.44, 9.29], [4.93, 5.69, 8.3], [11.21, 3.14, 7.92], [1.6, 0.05, 7.31], [4.57, 6.33, 1.33], [7.71, 3.86, 1.03], [1.99, 7.74, 7.02], [7.36, 3.52, 5.74], [10.65, 5.94, 4.77], [2.41, 4.16, 5.32], [1.52, 5.86, 10.0], [7.29, 0.71, 3.18], [4.79, 10.14, 5.47], [10.59, 2.31, 4.33]], "O": [[9.83, 11.02, 2.75], [10.72, 1.33, 11.2], [2.33, 5.06, 7.74], [6.16, 9.93, 7.4], [3.52, 0.41, 6.01], [11.42, 6.72, 11.52], [5.01, 3.97, 1.22], [2.72, 3.06, 2.96], [2.17, 6.6, 1.6], [11.45, 7.07, 2.69], [1.6, 6.41, 4.74], [6.24, 8.19, 5.01], [2.29, 1.75, 0.55], [0.07, 4.04, 5.68], [0.06, 1.48, 2.2], [4.05, 6.74, 6.16], [6.32, 6.75, 2.96], [1.08, 4.3, 0.46], [6.35, 1.89, 7.79], [8.55, 1.37, 5.03], [5.11, 8.18, 0.02], [6.88, 6.04, 0.02], [1.4, 3.05, 9.57], [6.72, 3.21, 3.27], [1.43, 11.06, 9.78], [4.44, 5.03, 3.77], [6.69, 2.18, 10.87], [9.18, 9.66, 6.71], [11.23, 5.07, 9.06], [8.85, 3.57, 10.45], [4.64, 2.57, 4.84], [0.43, 7.7, 8.79], [1.29, 9.2, 3.7], [8.98, 8.28, 3.72], [1.81, 2.5, 6.92], [6.37, 7.53, 9.22], [3.31, 9.63, 7.29], [7.08, 9.81, 10.35], [10.32, 9.95, 9.29], [8.87, 7.89, 10.99], [6.08, 0.54, 5.63], [0.19, 4.2, 2.86], [3.37, 7.34, 9.1], [3.82, 7.73, 3.57], [7.51, 8.63, 1.35], [10.81, 10.59, 0.3], [5.19, 11.56, 10.67], [5.08, 1.4, 2.11], [4.38, 3.62, 7.01], [11.11, 0.82, 8.46], [9.3, 7.29, 8.19], [6.49, 5.75, 5.94], [9.11, 4.27, 4.76], [8.14, 0.67, 9.38], [3.92, 4.15, 9.84], [11.5, 0.48, 5.44], [6.5, 10.19, 3.48], [9.06, 2.09, 2.04], [0.43, 9.73, 6.96], [7.01, 4.46, 8.62], [9.7, 5.21, 1.23], [3.77, 1.51, 8.46], [8.86, 2.65, 7.66], [8.11, 0.08, 0.74], [11.03, 7.67, 6.15]], "Ta": [[4.83, 3.03, 2.94], [7.22, 8.47, 3.2], [10.66, 8.63, 7.91], [1.94, 7.53, 3.29], [11.51, 5.58, 1.44], [6.92, 7.87, 11.07], [4.78, 1.68, 6.62], [11.29, 11.42, 10.04], [7.08, 0.01, 10.78], [1.36, 2.81, 1.67], [10.11, 0.64, 1.28], [2.82, 3.24, 8.44], [7.67, 2.82, 9.18], [5.23, 6.48, 4.74]]}}, "density": {"method": "The volume that VASP's r²SCAN+rVV10 gave after the learned potential's quench.", "known_error": "It was 4% from the measured density (root mean square) in 45 oxide glasses and dense films.", "g_per_cm3": 6.73}, "thermal_conductivity": {"method": "Calculated by the harmonic theory of Allen and Feldman, in r²SCAN+rVV10 without spin, by our plane-wave PAW DFT code. That relaxed the cell's atoms again at its volume, to 0.003 eV/Å, and found its force constants by perturbation theory, at 500 eV and Γ. They were interpolated to 4×4×4 wavevectors, with the long-ranged forces of the Born charges. A mode's diffusivity sums its couplings to the others by the heat flux, and we gave that sum's delta function a Gaussian's standard deviation of 0.93 meV, which is four spacings of the lower half of the modes. The modes have Bose–Einstein statistics, and the structure is frozen at every temperature. Anharmonicity, the long free paths of sound waves, any electrons' heat and a film's interfaces are left out.", "known_error": "It usually reads low, and it failed its check on films. For about 55 bulk oxide glasses at room temperature, it gave a median 0.8 of the measured value, and 0.65 to 1.1 for eight in ten. About a quarter of those were measured as diffusivities, which we multiplied by our own heat capacities. For 19 oxide and nitride films the median was 0.8 too, but that range was 0.5 to 1.6, and it predicted the changes between one laboratory's films no better than assuming none. In–Zn and In–Ga–Zn oxides read 0.45 to 0.75, and no oxide of Hf or Zr could be checked. Other temperatures are nearly unchecked, and the cold values can be much lower still, as Si₃N₄'s was at 100 K.", "at_300_k_w_per_m_k": 0.622, "along_x_y_and_z_at_300_k_w_per_m_k": [0.646, 0.61, 0.61], "by_temperature_w_per_m_k": {"100 K": 0.346, "150 K": 0.454, "200 K": 0.531, "250 K": 0.584, "300 K": 0.622, "400 K": 0.668, "500 K": 0.694, "600 K": 0.709}}, "dielectric_response": {"method": "Perturbation theory in r²SCAN+rVV10 by our DFT code, on a shifted 2×2×2 mesh, with the ions' part from the harmonic modes at Γ. One soft mode can dominate that part in a cell.", "known_error": "These weren't themselves checked against measurements. In 356 oxide cells both constants were a median 2% above those of a method in VASP, whose static constant erred by about 25% against measured oxides. That one was 1.6 to 1.8 times too high for five of nine films with much La or Zr, and only 0.4 to 0.6 of the four highest measured constants, those of Nb₂O₅, SrTa₂O₆, LaLuO₃ and a bismuth borate.", "electronic_dielectric_constant": 4.0, "static_dielectric_constant": 21.2, "mean_born_charges_e": {"La": 4.16, "O": -2.45, "Ta": 5.45}}, "run_times": ["r²SCAN+rVV10 relaxation, perturbation theory with a field and Allen–Feldman sums in our DFT code (99 atoms): 750 s on 16 vCPUs (AMD EPYC)."]}